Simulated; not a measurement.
{"formula": "Sr3BiN", "space_group": "Pm-3m", "property": "point defect", "of": {"defect": "N on Bi's site"}, "method": {"name": "HSE06 supercell at one k-point, with the atoms held where r²SCAN+rVV10 left them after a search in PBEsol, and corrected for its size", "program": "VASP 6.6.1, with our DFT code for the band gap and the permittivities, and pydefect 0.10.1 for the correction", "known_error": "This sort of defect wasn't checked systematically, but donors' levels deeper than 0.1 eV were 0.3 eV from measured ones on average, and anion vacancies' 0.5 eV."}, "notes": ["Charges from +2 to −2 were calculated, in a supercell of 50 atoms whose images lie 11.6 Å apart. There, at one mean-value k-point, away from Γ, VASP relaxed 21 defect structures with PBEsol, and then, with r²SCAN+rVV10, the best at each charge that the defect held. A relaxation stops, often at its first step in the second functional, once it is predicted to gain under 4 meV more in the first or 8 meV in the second, and that gain is counted. One that runs out of steps may have up to 50 meV left. The size correction (after Kumagai and Oba) uses a static permittivity of 28.", "An electron that might trap itself beside it wasn't sought. Only the nearest neighbours are listed, so longer bonds may be left out.", "The remaining notes are on the crystal's structure and ground state.", "The ground state's two gaps alone don't show whether spin–orbit coupling has inverted the bands.", "Without spin–orbit coupling, the gap in r²SCAN+rVV10 of a compound of Pb, Bi or Po can be far wider than the real one, as it is in PbTe and Bi₂Te₃.", "With spin–orbit coupling a gap in r²SCAN+rVV10 is usually too narrow, unless the bands are inverted, so it needn't be nearer the real one than the gap without."], "caution": "The crystal's structure or ground state is in some doubt; see the notes after the results.", "structure": {"cell": {"a": 5.199}, "sites": [["Sr", "3c", 0, 0.5, 0.5], ["Bi", "1a", 0, 0, 0], ["N", "1b", 0.5, 0.5, 0.5]], "relaxed_in": "r²SCAN+rVV10", "starting_structure": "a calculated one from the Materials Project"}, "values": {"host_band_gap_eV": 0.92, "stable_charges": [0], "transition_levels": []}, "ground_state": {"method": "r²SCAN+rVV10", "program": "our DFT code", "energy_above_hull_meV_per_atom": 0, "magnetic_order": "none"}, "notes_on_the_results": {"notes": ["VASP then ran HSE06 on two of the defect's structures and on the perfect cell, with the atoms held. Those are the states that were stable in r²SCAN or might become so, and the hybrid hasn't tested any other charge. The valence-band top is the perfect cell's highest level, moved by r²SCAN's step from its k-point to the true top, and the gap of 0.9 eV is HSE06's by our DFT code. These values leave out spin–orbit coupling, which narrows the ground state's gap by 0.21 eV.", "The defect is neutral at every Fermi level, with no level found in the gap. No positive state was found to be stable in the gap. No negative state was found to be stable in the gap (though the crossing (0/−1) lies only 0.18 eV inside the conduction band).", "Counting from the valence-band top, the study from r²SCAN+rVV10's energies, in the same gap, has no level in the gap.", "At a charge of 0, it has 4 Sr at 2.60 to 2.63 Å, where Bi had 12 Sr at 3.68 Å (of which 8 Sr are now 3.90 to 4.86 Å away), and lies 1.3 Å off the site.", "The remaining notes are on the crystal's structure and ground state.", "Learned potentials relaxed some other structures of this formula and put them higher, and DFT didn't calculate them, so one may still be lower."]}, "run_times": {"this_property": ["Our DFT code, r²SCAN single point, 2 runs (5 atoms): 5 s (54 k-points) and 6 s (256 k-points) on 4 vCPUs (AMD EPYC).", "Our DFT code, r²SCAN single point with band energies, 3 runs (5 atoms): from 5 s (256 k-points, bands at 2 k-points) to 10 s (256 k-points, bands at 44 k-points) on 4 vCPUs (AMD EPYC), summing to 21 s.", "Our DFT code, HSE06 single point (5 atoms, 108 k-points): 14 s on 16 vCPUs (AMD EPYC).", "Our DFT code, r²SCAN DFPT Γ-point phonons, permittivity and Born charges with their ground state (5 atoms, 256 k-points, 2,048-point k-mesh for the density and further k-points of its own for the field's response): 26 s on 16 vCPUs (AMD EPYC).", "pydefect, finite-size charge corrections, 24 runs: 1 to 3 s each on 4 vCPUs (AMD EPYC), summing to 63 s.", "Its runs, timed or not, include those on the perfect crystal, and the semilocal search for the defect's structures."]}}